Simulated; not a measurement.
{"formula": "VFe3Si4", "space_group": "R3", "property": "plasma frequency and Fermi velocity", "method": {"name": "r²SCAN", "program": "The DFT code and BoltzTraP2 26.3.1", "known_error": "In our tests on 28 metals, its plasma frequencies missed the measured ones by 13% in the median and were mostly too high, most of all in the magnets Fe and FeSn, at 1.7 and 2.6 times the measured."}, "notes": ["BoltzTraP2 interpolated the bands from 1502 irreducible k-points. The sums over the Fermi surface are at 300 K, without spin–orbit coupling, averaged over magnetic domains. The plasma frequency is Drude's, unscreened. All electrons are taken to have one mean free path λ, which isn't calculated. Correlations that make electrons heavier are left out.", "These are the figures of the magnetic order that is given, and can change much with that order.", "The remaining notes are on the crystal's structure and ground state.", "r²SCAN puts the magnetic metals Cr, Fe and Co too low in energy beside many of their compounds, so one that has been made can seem unstable, most of all where that element is among its competing phases.", "A non-collinear magnetic order, of which none was calculated, may be lower.", "r²SCAN can give a metal moments that are too large, or that the real one lacks, and can choose the wrong order."], "caution": "The crystal's structure or ground state is in some doubt; see the notes after the results.", "values": {"plasma_frequency_eV": 1.29, "rms_fermi_velocity_1e5_m_per_s": 1.27, "resistivity_times_mean_free_path_1e-16_ohm_m2": 40.8, "lowest_plasma_frequency_eV": 1.07, "highest_plasma_frequency_eV": 1.39, "resistivity_times_mean_free_path_along_best_axis_1e-16_ohm_m2": 35.3, "resistivity_times_mean_free_path_along_worst_axis_1e-16_ohm_m2": 59.4}, "structure": {"cell": {"a": 6.379, "c": 7.888}, "sites": [["V", "3a", 0, 0, 0], ["Fe", "9b", 0.018, 0.267, 0.4849], ["Si", "3a", 0, 0, 0.6985], ["Si", "9b", 0.1036, 0.6977, 0.9208]], "relaxed_in": "r²SCAN", "starting_structure": "a calculated one from the Alexandria database"}, "ground_state": {"method": "r²SCAN", "program": "dft", "energy_above_hull_meV_per_atom": 74, "magnetic_order": "antiferromagnetic"}, "notes_on_the_results": {"notes": ["The plasma frequency is 1.39 eV in the ab plane and 1.07 along c, with a root mean square of 1.29. On their own k-mesh, these sums have 0.46 states per eV and atom at the Fermi level.", "The resistivity times λ is 35.3 × 10⁻¹⁶ Ω m² in the ab plane and 59.4 along c, with a harmonic mean of 40.8.", "The remaining notes are on the crystal's structure and ground state.", "In its magnetic order, a distortion strains the crystal by up to 0.6% and shifts atoms by up to 0.03 Å, which is averaged out in the structure that is given."]}, "run_times": {"this_property": ["r²SCAN single point with band energies, 7 runs (16 atoms, 512 k-points, spin-polarised): from 85 s (bands at 194 k-points) to 2.3 min (bands at 578 k-points) on 16 vCPUs (AMD EPYC), summing to 13 min.", "BoltzTraP2, band interpolation and Boltzmann transport, 3 runs (16 atoms, 12 bands): from 5 s (194 irreducible k-points) to 13 s (1,502 irreducible k-points) on 4 vCPUs (AMD EPYC), summing to 24 s.", "Together these used 3.5 vCPU-hours."]}}